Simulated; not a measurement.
{"material": "HfO2 with La on 12.5% of the cation sites and compensating vacancies on 3.12% of the O sites, with the dopants in quasi-random arrangement 2, stress-free", "series": ["HfO2 with 4 La on cation sites and 2 anion vacancies, in a cell of 32 formula units, stress-free: the dopants' arrangement changes", "HfO2 with 4 X on cation sites and 2 anion vacancies, in a cell of 32 formula units, with the dopants in quasi-random arrangement 2, stress-free: the element X changes", "HfO2 with 2n La on cation sites and n anion vacancies, in a cell of 32 formula units, with the dopants in quasi-random arrangement 2, stress-free: the number n changes"], "method": "Plane-wave PAW DFT in our DFT code, with static nuclei, in a neutral periodic cell of 32 formula units, Hf28La4O62. Structures were searched with the learned potential PET-MAD, which also proposed the steps, and relaxed on r²SCAN+rVV10's forces at the k-point (¼, ¼, ¼). Values in r²SCAN, PBEsol and LDA are each relaxed again in that functional, on its own lattice, and HSE06's are single points on the r²SCAN+rVV10 structures. Energies, gaps and charges are taken on four k-points that include Γ, after a search for lower electronic states, which also tries spin in the main method, and in the others if the gap is narrow. A gap is between the last filled and the first empty level there, a defect's included. The smooth cutoff is centred at 570 eV, or 510 eV in HSE06. The cell's edges are free and its angles held, but for the monoclinic phase's own. The polar phase's long axis is a, its polar and spacer layers alternate along b, and its polar axis is c. Space groups are those of the pure oxides. Each phase was tested for a plateau by relaxing its atoms further, towards 0.001 eV/Å, and then its cell if they moved, and any fall of over 0.5 meV per formula unit was kept. The cations are in one fixed quasi-random arrangement. Coordinations are Hoppe's effective ones, with their weighted bond lengths. PET-MAD tried each compensating vacancy or guest anion on each site in turn, separately in each stress-free phase. With several such vacancies that reaches only a few of their arrangements, so a phase's lowest one may lie several to tens of meV per formula unit under the one that is given. The search for the tetragonal phase leans against forms in which Hf and Zr lose their eighth bond, and of two searches for a sevenfold phase, one that keeps it whole is preferred to one that half collapses. Two cells' levels are lined up by the mean electrostatic potential at their O atoms. There is no vibrational, surface or interface energy.", "known_errors": ["The checks against measurements give mean differences, for r²SCAN+rVV10 unless another method is named. Our marks were set beforehand. A value's is in brackets, and changes between compositions or stresses have to be within 50% of their size, with 80% going the right way.", "The polar phase's lattice constants, against measured ones of HfO2 with Ce, Y or Zr and of ZrO2: 0.6% off on 16 values (mark 1%). This met our marks.", "The HSE06 gap, against a film of Hf0.5Zr0.5O2: 6% too high on 1 value (mark 10%). This met our marks.", "The tetragonal phase's energy over the monoclinic's at 0 K, against the heats of that change in hot HfO2 and ZrO2: 28% too high on 2 values (mark 30%); the change is 98% off. This missed our marks.", "Whether the dopants with which one lab found a high remanent polarisation (Y, La, Sr, Ba, Nd, Sm and Er) favour polar over monoclinic HfO2, at 6.25%, more than those with a low one (Al, Ga, In, Mg, Co and Ni): 42 of 42 pairs go the right way. This met our marks. The order within either group wasn't tested.", "Which way HfO2's phases move with more Y, Sr, Ba, Mg or Ce, against experiment: 5 of 6 go the right way. This met our marks. The wrong one is Mg's.", "Other dopants weren't checked, nor the effects of vacancies or strain.", "VASP's r²SCAN+rVV10 differs by 6% on 23 energies (of 36 meV per formula unit on average).", "In undoped crystals, on 33 energies (of 47 meV per formula unit on average), the differences from the RPA are 6% for r²SCAN+rVV10, 33% for r²SCAN, 13% for PBEsol, 35% for LDA and 50% for HSE06.", "A doped cell's stress-free phases are searched twice, the second time harder. So a lower form may remain.", "Another quasi-random arrangement of the dopants changed 84 energies between phases by 24% on average, and 28 meV per formula unit at most."], "doubts": ["Some of these results are doubtful; see the notes after them."], "energy_over_the_polar_phase_meV_per_formula_unit": {"monoclinic (P2₁/c)": {"r²SCAN+rVV10": 1.4, "r²SCAN": -11.1, "PBEsol": -10.8, "LDA": 0.0, "HSE06": -17.0, "methods_agree_on_the_sign": "too close to tell"}, "antipolar orthorhombic (Pbca)": {"r²SCAN+rVV10": -31.5, "r²SCAN": -26.2, "PBEsol": -24.8, "LDA": -26.3, "HSE06": -20.5, "methods_agree_on_the_sign": "yes"}, "tetragonal (P4₂/nmc)": {"r²SCAN+rVV10": -67.4, "r²SCAN": -62.1, "PBEsol": -62.3, "LDA": -73.0, "HSE06": -61.8, "methods_agree_on_the_sign": "yes"}}, "lowest_of_these": {"r²SCAN+rVV10": "tetragonal", "r²SCAN": "tetragonal", "PBEsol": "tetragonal", "LDA": "tetragonal", "HSE06": "tetragonal"}, "changes": {"from": "HfO2 with La on 12.5% of the cation sites and compensating vacancies on 3.12% of the O sites, stress-free", "the polar phase's own energy, in meV per formula unit": {"r²SCAN+rVV10": 9.2, "r²SCAN": 5.9, "PBEsol": 7.6, "LDA": 11.2, "HSE06": 2.7, "methods_agree_on_the_sign": "yes"}, "the monoclinic (P2₁/c) phase's energy over the polar phase's, in meV per formula unit": {"r²SCAN+rVV10": 3.9, "r²SCAN": 7.6, "PBEsol": 6.6, "LDA": 2.9, "HSE06": 12.4, "methods_agree_on_the_sign": "yes"}, "the antipolar orthorhombic (Pbca) phase's energy over the polar phase's, in meV per formula unit": {"r²SCAN+rVV10": -27.5, "r²SCAN": -25.5, "PBEsol": -23.3, "LDA": -23.2, "HSE06": -23.2, "methods_agree_on_the_sign": "yes"}, "the tetragonal (P4₂/nmc) phase's energy over the polar phase's, in meV per formula unit": {"methods_agree_on_the_sign": "yes", "note": "In the other case the tetragonal cell has lost many of its eighth bonds, and the tetragonal cell is closer to cubic than to tetragonal."}, "the polar phase's gap, in eV": {"r²SCAN+rVV10": -0.15, "r²SCAN": -0.12, "PBEsol": -0.13, "LDA": -0.11, "HSE06": -0.17, "methods_agree_on_the_sign": "yes"}, "the polar phase's last filled and first empty levels, in eV": {"HSE06": [-0.07, -0.25]}}, "phases": {"polar orthorhombic (Pca2₁)": {"search": "PET-MAD relaxed 299 starts, of which 185 kept this phase, and r²SCAN+rVV10 refined 15.", "r²SCAN+rVV10": {"a_b_c_A": [5.284, 5.119, 5.14], "volume_per_cation_site_A3": 34.76, "by_element": {"La": {"coordination": 7.1, "bond_A": 2.422, "bader_charge_e": 2.15}, "Hf": {"coordination": 6.4, "bond_A": 2.123, "bader_charge_e": 2.72}, "O": {"coordination": 3.2, "bond_A": 2.138, "bader_charge_e": -1.37}}, "mean_anion_shifts_from_fluorite_A": {"tetragonal_along_a": 0.293, "polar_along_c": 0.219, "antipolar_along_c": 0.22}, "rms_shift_from_the_pure_phase_A": 0.26}, "r²SCAN": {"a_b_c_A": [5.302, 5.132, 5.156]}, "PBEsol": {"a_b_c_A": [5.274, 5.116, 5.139]}, "LDA": {"a_b_c_A": [5.222, 5.076, 5.097]}, "gap_eV": {"r²SCAN+rVV10": 4.34, "r²SCAN": 4.4, "PBEsol": 3.85, "LDA": 3.81, "HSE06": 5.47}, "lowest_sites_found": [{"what": "anion vacancy", "bonded_sites": ["Hf", "Hf", "Hf", "Hf"], "nearest_dopant_A": 4.2, "nearest_vacancy_A": 4.2}, {"what": "anion vacancy", "bonded_sites": ["Hf", "Hf", "Hf"], "nearest_dopant_A": 4.3, "nearest_vacancy_A": 4.2}]}, "monoclinic (P2₁/c)": {"search": "PET-MAD relaxed 203 starts, of which 173 kept this phase, and r²SCAN+rVV10 refined 18.", "r²SCAN+rVV10": {"a_b_c_A": [5.341, 5.151, 5.225], "angles_deg": [90.0, 90.0, 97.5], "volume_per_cation_site_A3": 35.63, "by_element": {"La": {"coordination": 6.8, "bond_A": 2.399, "bader_charge_e": 2.15}, "Hf": {"coordination": 6.4, "bond_A": 2.12, "bader_charge_e": 2.71}, "O": {"coordination": 3.2, "bond_A": 2.136, "bader_charge_e": -1.36}}}, "r²SCAN": {"a_b_c_A": [5.368, 5.171, 5.233], "angles_deg": [90.0, 90.0, 97.7]}, "PBEsol": {"a_b_c_A": [5.347, 5.157, 5.224], "angles_deg": [90.0, 90.0, 98.1]}, "LDA": {"a_b_c_A": [5.284, 5.106, 5.184], "angles_deg": [90.0, 90.0, 97.8]}, "gap_eV": {"r²SCAN+rVV10": 3.96, "r²SCAN": 4.0, "PBEsol": 3.47, "LDA": 3.43, "HSE06": 5.02}, "last_filled_and_first_empty_levels'_shifts_from_the_polar_phase_eV": {"HSE06": [0.03, -0.41]}, "lowest_sites_found": [{"what": "anion vacancy", "bonded_sites": ["Hf", "Hf", "Hf"], "nearest_dopant_A": 4.3, "nearest_vacancy_A": 6.9}, {"what": "anion vacancy", "bonded_sites": ["Hf", "Hf", "La"], "nearest_dopant_A": 2.1, "nearest_vacancy_A": 6.9}]}, "antipolar orthorhombic (Pbca)": {"search": "PET-MAD relaxed 251 starts, of which 217 kept this phase, and r²SCAN+rVV10 refined 14.", "r²SCAN+rVV10": {"a_b_c_A": [5.286, 5.07, 5.136], "volume_per_cation_site_A3": 34.41, "by_element": {"La": {"coordination": 6.6, "bond_A": 2.402, "bader_charge_e": 2.15}, "Hf": {"coordination": 6.5, "bond_A": 2.126, "bader_charge_e": 2.72}, "O": {"coordination": 3.2, "bond_A": 2.137, "bader_charge_e": -1.37}}}, "r²SCAN": {"a_b_c_A": [5.299, 5.086, 5.151]}, "PBEsol": {"a_b_c_A": [5.279, 5.069, 5.133]}, "LDA": {"a_b_c_A": [5.232, 5.027, 5.089]}, "gap_eV": {"r²SCAN+rVV10": 4.7, "r²SCAN": 4.72, "PBEsol": 4.18, "LDA": 4.16, "HSE06": 5.84}, "last_filled_and_first_empty_levels'_shifts_from_the_polar_phase_eV": {"HSE06": [-0.09, 0.29]}, "lowest_sites_found": [{"what": "anion vacancy", "bonded_sites": ["Hf", "Hf", "Hf", "La"], "nearest_dopant_A": 2.2, "nearest_vacancy_A": 2.7}, {"what": "anion vacancy", "bonded_sites": ["Hf", "Hf", "Hf", "Hf"], "nearest_dopant_A": 4.1, "nearest_vacancy_A": 2.7}]}, "tetragonal (P4₂/nmc)": {"search": "PET-MAD relaxed 291 starts, of which 197 kept this phase, and r²SCAN+rVV10 refined 10.", "r²SCAN+rVV10": {"a_b_c_A": [5.137, 5.207, 5.134], "volume_per_cation_site_A3": 34.34, "by_element": {"La": {"coordination": 7.7, "bond_A": 2.465, "bader_charge_e": 2.16}, "Hf": {"coordination": 6.5, "bond_A": 2.131, "bader_charge_e": 2.73}, "O": {"coordination": 3.3, "bond_A": 2.148, "bader_charge_e": -1.37}}, "rms_shift_from_the_pure_phase_A": 0.36, "share_of_Hf_and_Zr_with_eight_bonds_of_those_that_vacancies_allow": 0.19}, "r²SCAN": {"a_b_c_A": [5.151, 5.228, 5.148]}, "PBEsol": {"a_b_c_A": [5.133, 5.199, 5.13]}, "LDA": {"a_b_c_A": [5.092, 5.148, 5.086]}, "gap_eV": {"r²SCAN+rVV10": 4.7, "r²SCAN": 4.71, "PBEsol": 4.17, "LDA": 4.11, "HSE06": 5.86}, "last_filled_and_first_empty_levels'_shifts_from_the_polar_phase_eV": {"HSE06": [-0.03, 0.36]}, "lowest_sites_found": [{"what": "anion vacancy", "bonded_sites": ["Hf", "Hf", "Hf", "Hf"], "nearest_dopant_A": 4.1, "nearest_vacancy_A": 7.3}, {"what": "anion vacancy", "bonded_sites": ["Hf", "Hf", "Hf", "Hf"], "nearest_dopant_A": 4.1, "nearest_vacancy_A": 7.3}]}, "non-polar orthorhombic (Pbcn)": {"search": "PET-MAD relaxed 395 starts, of which 119 kept this phase, and r²SCAN+rVV10 refined 18.", "not_found": "In r²SCAN+rVV10 it relaxed to a structure nearer to the polar phase. It ended 0.25 Å rms from the pure polar phase, with 2 atoms over 0.7 Å from its sites, and 31% of the way to the tetragonal phase. That end lies at +25.9 meV per formula unit from the polar phase."}}, "r²SCAN+rVV10_structure_of_the_polar_phase": {"cell_A": [[10.568, 0.0, 0.0], [0.0, 10.238, 0.0], [0.0, 0.0, 10.281]], "fractional_positions": {"La": "0.0017 0.0010 0.0130; 0.9885 0.2452 0.2530; 0.2485 0.0001 0.7588; 0.2531 0.4947 0.2532", "Hf": "0.0120 0.0012 0.5037; 0.9839 0.2420 0.7521; 0.0161 0.5120 0.9917; 0.0096 0.5017 0.5043; 0.9813 0.7356 0.2516; 0.9769 0.7348 0.7411; 0.2313 0.9965 0.2664; 0.2534 0.2540 0.0001; 0.2603 0.2338 0.5056; 0.2320 0.5067 0.7493; 0.2631 0.7398 0.0018; 0.2501 0.7322 0.5037; 0.5253 0.0061 0.9872; 0.5173 0.0114 0.5209; 0.5106 0.2685 0.2703; 0.4847 0.2597 0.7596; 0.5155 0.5180 0.9872; 0.5127 0.5154 0.4966; 0.5008 0.7429 0.2345; 0.4855 0.7422 0.7391; 0.7234 0.0113 0.2459; 0.7432 0.0072 0.7486; 0.7592 0.2493 0.9932; 0.7627 0.2351 0.5006; 0.7325 0.5127 0.2408; 0.7333 0.5062 0.7428; 0.7695 0.7411 0.9914; 0.7622 0.7416 0.4919", "O": "0.1709 0.1234 0.1289; 0.1228 0.1251 0.3882; 0.1256 0.1492 0.6243; 0.1167 0.1640 0.8785; 0.0896 0.3995 0.1388; 0.1557 0.3847 0.4339; 0.0584 0.4138 0.6835; 0.1831 0.4208 0.9204; 0.1275 0.6579 0.1191; 0.1063 0.6358 0.3801; 0.1315 0.6363 0.6248; 0.1100 0.6447 0.8675; 0.0682 0.9049 0.2143; 0.1839 0.8974 0.4362; 0.0682 0.8892 0.6640; 0.1776 0.8919 0.9375; 0.3747 0.0949 0.3797; 0.3992 0.1295 0.6304; 0.3752 0.1218 0.9160; 0.3481 0.2931 0.1695; 0.4057 0.3675 0.4180; 0.3108 0.3423 0.6773; 0.4205 0.3648 0.9148; 0.3983 0.6238 0.1135; 0.3803 0.6582 0.3787; 0.3771 0.6016 0.6230; 0.3634 0.6196 0.8664; 0.3346 0.8553 0.1747; 0.3746 0.8549 0.5986; 0.4241 0.8570 0.8968; 0.6007 0.1506 0.1261; 0.6176 0.1341 0.3812; 0.6406 0.1343 0.6243; 0.6144 0.1458 0.8703; 0.5599 0.4279 0.1667; 0.6538 0.3853 0.4007; 0.5660 0.4077 0.6613; 0.6676 0.4085 0.9110; 0.6392 0.6506 0.1180; 0.6149 0.6333 0.3665; 0.6289 0.6431 0.6170; 0.6155 0.6506 0.8668; 0.5713 0.9098 0.1599; 0.6370 0.8820 0.4127; 0.5792 0.9108 0.6871; 0.6841 0.9120 0.9251; 0.8396 0.1131 0.1272; 0.8545 0.0908 0.3863; 0.8874 0.1052 0.6272; 0.8557 0.1220 0.8682; 0.8024 0.3561 0.1591; 0.9058 0.3519 0.4372; 0.8095 0.3399 0.6764; 0.9236 0.3467 0.9262; 0.8840 0.6087 0.1184; 0.8582 0.6049 0.3697; 0.8749 0.6049 0.6180; 0.8591 0.5988 0.8682; 0.8227 0.8473 0.1660; 0.9203 0.8383 0.4245; 0.8151 0.8434 0.6600; 0.9157 0.8326 0.8990"}}, "notes_on_the_results": {"doubts": ["Of two searches for the stress-free polar phase, before any neutral vacancy was added, the less distorted cell was kept, which lay 24% of the way to another phase or variant. The other, at 34%, was 24 meV per formula unit lower in r²SCAN+rVV10.", "The cell that is listed as tetragonal is so only on average. It has distorted with the cell's own period, and only 19% of the Hf and Zr that could have eight bonds keep them. An undistorted tetragonal phase would lie higher."]}, "run_times": ["one phase's search with PET-MAD, and its r²SCAN+rVV10 relaxations in our DFT code, 4 runs (94 atoms): 1,466 to 2,098 s each on 4 vCPUs (AMD EPYC).", "one phase's search with PET-MAD, and its r²SCAN+rVV10 relaxations in our DFT code, 6 runs (94 atoms): 2,507 to 9,216 s each on 8 vCPUs (AMD EPYC, AMD EPYC 9755, Intel Xeon).", "tighter r²SCAN+rVV10 relaxations of the phases in our DFT code, 4 runs (94 atoms): 71 to 253 s each on 8 vCPUs (AMD EPYC, Intel Xeon).", "r²SCAN+rVV10 single points in our DFT code, with a search for lower electronic states and Bader charges (94 atoms): 4,865 s on 8 vCPUs (Intel Xeon).", "the phases, bands and saddle relaxed again in r²SCAN, in our DFT code, with steps from PET-MAD (94 atoms): 5,810 s on 8 vCPUs (Intel Xeon).", "tighter r²SCAN relaxations of the phases in our DFT code (94 atoms): 504 s on 8 vCPUs (AMD EPYC).", "r²SCAN single points in our DFT code, with a search for lower electronic states (94 atoms): 1,787 s on 8 vCPUs (Intel Xeon).", "the phases, bands and saddle relaxed again in PBEsol, in our DFT code, with steps from PET-MAD (94 atoms): 3,615 s on 8 vCPUs (Intel Xeon).", "tighter PBEsol relaxations of the phases in our DFT code (94 atoms): 210 s on 8 vCPUs (AMD EPYC).", "PBEsol single points in our DFT code, with a search for lower electronic states (94 atoms): 133 s on 8 vCPUs (AMD EPYC).", "the phases, bands and saddle relaxed again in LDA, in our DFT code, with steps from PET-MAD (94 atoms): 1,647 s on 8 vCPUs (Intel Xeon).", "tighter LDA relaxations of the phases in our DFT code (94 atoms): 184 s on 8 vCPUs (Intel Xeon).", "LDA single points in our DFT code, with a search for lower electronic states (94 atoms): 136 s on 8 vCPUs (Intel Xeon).", "HSE06 single points in our DFT code, with a search for lower electronic states (94 atoms): 3,364 s on 16 vCPUs (Intel Xeon).", "HSE06 single points in our DFT code, with a search for lower electronic states (94 atoms): 15 s on one H100."]}